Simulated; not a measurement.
{"formula": "RbSr2RuO5", "space_group": "Immm", "property": "orbital make-up of the electronic states", "method": {"name": "r²SCAN, with Löwdin's projections of the states", "program": "our DFT code", "known_error": "In our tests on 61 crystals, our DFT code and VASP agreed within 0.05 eV on a centre and 1 point on a share nine times in ten, but another choice of orbitals often changes a share by 10 to 60% of itself, and typically moves a centre by 0.1 eV, or by 0.3 for an early metal's d and 0.7 for a metal's p."}, "notes": ["Our DFT code projects the states on free atoms' orbitals, made orthogonal by Löwdin's method, and our own script averages over energy, so counts and shares are approximate.", "A shell's centre is the mean energy of the middle 80% of its filled states, over all its element's atoms, and its marks are the means around their 10% and 90% points. Its count includes its share of the bonds, so a formally empty shell has one too.", "What a shell has below the lowest energy that is counted, as in the 2s bands of N, O and F, is left out, so its count can be short.", "Energies are from the valence-band top, and states are counted down to −12 eV, or −17 for Rb 4p. A shell may have gaps between its marks, so its centre is a mean and needn't be a level. Weight in a distant band can pull a mark far out, and the centre too.", "The shares of the highest filled and the lowest empty state are means over any states that are degenerate with them. Those within 0.3 eV can differ, since a flatter band nearby can outweigh that state.", "The rest of the states lies in shells that aren't named, such as most elements' outer s, or in no orbital, as between the atoms. Most metals' empty p shells aren't projected on, so their neighbours' counts and shares take in part of that weight.", "The empty d shell of Sr is projected on for the shares, and not for the counts.", "The d shell of Sr is wide enough to take in part of the neighbours' states, so its weight in the filled states can be too high.", "These states are calculated without spin–orbit coupling, which would split Rb 4p.", "The remaining notes are on the crystal's structure and ground state.", "r²SCAN can choose the wrong magnetic order, or give one to a crystal that really has none."], "caution": "The crystal's structure or ground state is in some doubt; see the notes after the results.", "structure": {"cell": {"a": 3.913, "b": 6.23, "c": 11.347}, "sites": [["Rb", "2a", 0, 0, 0], ["Sr", "4j", 0.5, 0, 0.2789], ["Ru", "2c", 0.5, 0.5, 0], ["O", "2d", 0.5, 0, 0.5], ["O", "8l", 0, 0.2135, 0.3714]], "relaxed_in": "r²SCAN", "starting_structure": "a calculated one from the Alexandria database"}, "values": {"filled_shells": {"Rb 4p": {"electrons_per_atom": 6.0, "centre_eV": -9.76, "lower_mark_eV": -9.9, "upper_mark_eV": -9.5}, "Ru 4d": {"electrons_per_atom": 5.6, "centre_eV": -3.95, "lower_mark_eV": -5.8, "upper_mark_eV": -0.2}, "O 2p": {"electrons_per_atom": 5.1, "centre_eV": -2.18, "lower_mark_eV": -4.8, "upper_mark_eV": -0.6}}, "shares_within_0.3_eV_of_the_valence_band_top_percent": {"O 2p": 57, "Ru 4d": 35, "Sr 4d": 4, "the rest": 3}, "shares_within_0.3_eV_of_the_conduction_band_bottom_percent": {"Ru 4d": 60, "O 2p": 32, "Sr 4d": 5, "the rest": 4}, "shares_of_the_highest_filled_state_percent": {"O 2p": 64, "Ru 4d": 32, "Sr 4d": 2, "the rest": 2}, "shares_of_the_lowest_empty_state_percent": {"Ru 4d": 63, "O 2p": 27, "Sr 4d": 6, "the rest": 3}}, "ground_state": {"method": "r²SCAN", "program": "our DFT code", "energy_above_hull_meV_per_atom": 0, "magnetic_order": "antiferromagnetic"}, "notes_on_the_results": {"notes": ["The highest energy at which Rb 4p holds most of the states is −9.41 eV, and the next band begins 2.05 eV above that.", "The remaining notes are on the crystal's structure and ground state.", "Without a U, the gap in r²SCAN of a compound with moments on an open d shell can be several times too narrow.", "The ground state leaves out spin–orbit coupling, which is strong on Ru, and can change or remove the moments, and with them the order and any gap."]}, "run_times": {"this_property": ["Our DFT code, r²SCAN single point with density of states, 2 runs (18 atoms, 100 k-points, 900-point k-mesh for the density of states, spin-polarised): 1.7 to 1.8 min each on 16 vCPUs (Intel Xeon).", "Of these, the runs added for the analysis of the shells (methods run: r²SCAN) used 28 vCPU-minutes.", "Of these, the runs added for the analysis of the band edges (methods run: r²SCAN) used 27 vCPU-minutes.", "A calculation may also rest on runs that weren't added for it."]}}